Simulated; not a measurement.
{"formula": "CsHoZnTe3", "space_group": "Cmcm", "property": "effective masses", "method": {"name": "r²SCAN+rVV10 without spin–orbit coupling or phonons, as the bare bands' conductivity masses, averaged over each edge's carriers at 300 K", "program": "Our DFT code and BoltzTraP2 26.3.1", "known_error": "We have no test with 4f electrons in the core, and in our tests against HSE06 with spin–orbit coupling, r²SCAN's mean masses were 8% off for the electrons of 12 semiconductors and 13% off for the holes of nine, which were mostly too light."}, "notes": ["A carrier's mass is the harmonic mean over directions.", "The distance to the next band is the least at one k-point, among the states within 0.1 eV of the edge.", "Spin–orbit coupling on its heavy atoms can change the masses markedly.", "Real 4f levels, which are left out, can lie within the gap, and then take the place of a band edge.", "Coordinates of k are in the reciprocal axes of the conventional cell.", "The remaining notes are on the crystal's structure and ground state.", "Ho is calculated as trivalent, with its 4f electrons held in the core, so their moment and levels are left out. Its PAW file is pslibrary's, regenerated with an added f projector that was set by agreement with VASP.", "The gap in r²SCAN+rVV10 is typically 20 to 30% too narrow, by our tests.", "With spin–orbit coupling a gap in r²SCAN+rVV10 is usually too narrow, so it needn't be nearer the real one than the gap without.", "The ground state's values with spin–orbit coupling are our DFT code's without it, plus the changes that VASP finds in r²SCAN, since our DFT code can't add it with our PAW files that hold 4f electrons in the core."], "caution": "Some of these results are doubtful; see the notes after them.", "values": {"electron_mass_mₑ": 0.51, "electron_masses_by_direction_mₑ": {"along a": 0.21, "along c": 1.1, "along b": 6.0}, "electron_density_of_states_mass_mₑ": 1.2, "effective_density_of_conduction_states_at_300_K_per_cm3": 3.4e+19, "conduction_bottom_at": "zone-boundary point k = (0, 1, 0)", "distance_to_the_next_conduction_band_eV": 0.24, "hole_mass_mₑ": 0.44, "hole_masses_by_direction_mₑ": {"along a": 0.18, "along c": 1.2, "along b": 2.5}, "hole_density_of_states_mass_mₑ": 0.74, "effective_density_of_valence_states_at_300_K_per_cm3": 1.6e+19, "valence_top_at": "Γ", "distance_to_the_next_valence_band_eV": 0.11}, "structure": {"cell": {"a": 4.364, "b": 16.744, "c": 11.568}, "sites": [["Cs", "4c", 0, 0.2554, 0.25], ["Ho", "4a", 0, 0, 0], ["Zn", "4c", 0, 0.5402, 0.25], ["Te", "4c", 0, 0.9419, 0.25], ["Te", "8f", 0, 0.3775, 0.5562]], "relaxed_in": "r²SCAN+rVV10", "starting_structure": "a measured one from the Crystallography Open Database"}, "ground_state": {"method": "r²SCAN+rVV10", "program": "our DFT code", "energy_above_hull_meV_per_atom": 0, "magnetic_order_without_4f_moments": "none"}, "notes_on_the_results": {"notes": ["The conduction band comes within 0.02 eV of its bottom at Γ too.", "HSE06 puts a band edge in another valley, so the masses may differ from these.", "The remaining notes are on the crystal's structure and ground state.", "The ground state's band edges weren't searched for again with spin–orbit coupling, so its gap with that may be too wide."]}, "run_times": {"this_property": ["Our DFT code, r²SCAN+rVV10 single point with band energies, 6 runs (12 atoms, 24 k-points): from 8 s (bands at 34 k-points) to 32 s (bands at 320 k-points) on 16 vCPUs (AMD EPYC), summing to 1.8 min.", "BoltzTraP2, band interpolation and Boltzmann transport (12 atoms, 6 bands, 636 irreducible k-points): 8 s on 4 vCPUs (Intel Xeon).", "Together these used 29 vCPU-minutes."]}}